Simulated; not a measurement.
{"formula": "LiLaAmSbO6", "space_group": "P-1", "property": "Bader charges", "method": {"name": "r²SCAN, with Bader's analysis of the density", "program": "our DFT code", "known_error": "In our tests on over 100 crystals, our DFT code's and VASP's mean charges of an element differed by 0.01 e in the median, and by about 0.3 e at most, in perchlorates, where our DFT code's match a calculation with all the electrons."}, "notes": ["A Bader charge is not an oxidation state: in a salt it's usually smaller, and in an alloy it also counts how the atoms share the space.", "Our own script averages the atoms' charges, and gives any maximum of the density on a bond between two like atoms of a non-metal or metalloid to those atoms.", "The values leave out spin–orbit coupling.", "The remaining notes are on the crystal's structure and ground state.", "Nearly all the compounds of Am from which the hull is built are copies of like elements' compounds, so a missing competing phase is likelier than usual.", "A partly filled 5f shell has several states in r²SCAN, and a calculation can end in one that is up to 0.1 eV per atom above the lowest, with another gap and another ranking of the magnetic orders. In our tests against measurement, r²SCAN bound trivalent americium too weakly, by about 0.8 eV for each Am atom, and tetravalent by 0.4. So it can make americium divalent where it really isn't.", "The ground state's moments on americium are the spins alone, without the orbital moments that spin–orbit coupling brings. In trivalent americium, the usual kind, the orbital moment cancels the spin, so americium may really have no moment.", "r²SCAN puts the filled 5f levels of americium too high and the empty ones too low, so the real gap may be much wider than r²SCAN's, as it was by 1.5 to 2 eV in our tests of three dioxides.", "The ground state's two gaps alone don't show whether spin–orbit coupling has inverted the bands.", "With spin–orbit coupling a gap in r²SCAN is usually too narrow, unless the bands are inverted, so it needn't be nearer the real one than the gap without.", "r²SCAN can choose the wrong magnetic order, or give one to a crystal that really has none."], "caution": "The crystal's structure or ground state is in some doubt; see the notes after the results.", "structure": {"cell": {"a": 5.58, "b": 5.739, "c": 7.898, "alpha": 89.88, "beta": 89.64, "gamma": 89.15}, "sites": [["Li", "1a", 0, 0, 0], ["Li", "1h", 0.5, 0.5, 0.5], ["La", "2i", 0.0098, 0.4504, 0.7512], ["Am", "2i", 0.4933, 0.9494, 0.7498], ["Sb", "1b", 0, 0, 0.5], ["Sb", "1e", 0.5, 0.5, 0], ["O", "2i", 0.0962, 0.9738, 0.2583], ["O", "2i", 0.1855, 0.7104, 0.5478], ["O", "2i", 0.2068, 0.6878, 0.9579], ["O", "2i", 0.2932, 0.1816, 0.5462], ["O", "2i", 0.3206, 0.2071, 0.9542], ["O", "2i", 0.4164, 0.4681, 0.2429]], "relaxed_in": "r²SCAN", "starting_structure": "a guess, made by putting other elements into another crystal's structure, with its cell estimated from like compounds, by learned potentials and a fit to DFT's volumes"}, "values": {"mean_charges_e": {"Li": 0.91, "La": 2.17, "Am": 2.11, "Sb": 3.0, "O": -1.37}, "mean_basin_volumes_Å3": {"Li": 3.1, "La": 17.7, "Am": 17.5, "Sb": 8.6, "O": 13.3}}, "ground_state": {"method": "r²SCAN", "program": "our DFT code", "energy_above_hull_meV_per_atom": 27, "magnetic_order": "ferromagnetic", "kind_of_order_is_decided_in_this_method": false}, "notes_on_the_results": {"notes": ["The remaining notes are on the crystal's structure and ground state.", "The magnetic order is undecided, since the lowest states are too close to rank with confidence.", "The gap depends on the order: in r²SCAN and on the same k-points, another state, with opposed spins and no net moment, has a gap that is 0.08 eV wider."]}, "run_times": {"this_property": ["Our DFT code, r²SCAN single point with Bader charges (20 atoms, 160 k-points, spin-polarised): 78 s on 16 vCPUs (Intel Xeon)."]}}